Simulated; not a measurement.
{"formula": "Na2HoYS4", "space_group": "P2/m", "property": "effective masses", "method": {"name": "r²SCAN without spin–orbit coupling or phonons, as the bare bands' conductivity masses, averaged over each edge's carriers at 300 K", "program": "Our DFT code and BoltzTraP2 26.3.1", "known_error": "We have no test with 4f electrons in the core, and in our tests against HSE06 with spin–orbit coupling, r²SCAN's mean masses were 8% off for the electrons of 12 semiconductors and 13% off for the holes of nine, which were mostly too light."}, "notes": ["A carrier's mass is the harmonic mean over directions.", "The distance to the next band is the least at one k-point, among the states within 0.1 eV of the edge.", "Real 4f levels, which are left out, can lie within the gap, and then take the place of a band edge.", "Coordinates of k are in the reciprocal axes of the conventional cell.", "The remaining notes are on the crystal's structure and ground state.", "Ho is calculated as trivalent, with its 4f electrons held in the core, so their moment and levels are left out. Its PAW file is pslibrary's, regenerated with an added f projector that was set by agreement with VASP.", "The gap in r²SCAN is usually too narrow, but the 4f levels that are left out, above all Pr's and Tb's, can really lie inside a wide gap, and make the real one narrower still."], "values": {"electron_mass_mₑ": 0.58, "electron_masses_by_direction_mₑ": {"at 5° from the normal to the ab plane": 0.76, "across that direction": 0.52}, "electron_density_of_states_mass_mₑ": 1.2, "effective_density_of_conduction_states_at_300_K_per_cm3": 3.3e+19, "conduction_bottom_at": "zone-boundary point k = (0.5, 0.5, −0.5)", "distance_to_the_next_conduction_band_eV": 0.01, "hole_mass_mₑ": 1.0, "hole_masses_by_direction_mₑ": {"along a": 0.81, "along b": 0.82, "normal to the ab plane": 2.5}, "hole_density_of_states_mass_mₑ": 2.1, "effective_density_of_valence_states_at_300_K_per_cm3": 7.4e+19, "valence_top_at": "Γ", "distance_to_the_next_valence_band_eV": 0.0}, "structure": {"cell": {"a": 6.865, "b": 3.962, "c": 6.998, "beta": 109.09}, "sites": [["Na", "1a", 0, 0, 0], ["Na", "1e", 0.5, 0.5, 0], ["Ho", "1f", 0, 0.5, 0.5], ["Y", "1g", 0.5, 0, 0.5], ["S", "2m", 0.2412, 0, 0.7275], ["S", "2n", 0.2558, 0.5, 0.2718]], "relaxed_in": "r²SCAN", "starting_structure": "a calculated one from the Alexandria database"}, "ground_state": {"method": "r²SCAN", "program": "our DFT code", "energy_above_hull_meV_per_atom": 0, "magnetic_order_without_4f_moments": "none"}, "notes_on_the_results": {"notes": ["The conduction band comes within 0.02 eV of its bottom at Γ too.", "Two bands meet at the valence top, to within 5 meV."]}, "run_times": {"this_property": ["Our DFT code, r²SCAN single point with band energies (8 atoms, 54 k-points, bands at 91 k-points): 16 s on 4 vCPUs (Intel Xeon).", "Our DFT code, r²SCAN single point with band energies, 4 runs (8 atoms, 54 k-points): from 6 s to 10 s (both of those: bands at 320 k-points) on 16 vCPUs (Intel Xeon), summing to 31 s.", "BoltzTraP2, band interpolation and Boltzmann transport (8 atoms, 5 bands, 597 irreducible k-points): 8 s on 4 vCPUs (Intel Xeon).", "Together these used 9.9 vCPU-minutes."]}}